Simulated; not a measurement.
{"material": "amorphous SiO₂/largely crystalline HfO₂ with an oxide layer of 50% Sc and 50% Ta, at 10.9×10¹⁴ cations/cm²", "family": "thinner and thicker dipole layers between amorphous silica and largely crystalline hafnia", "design": {"dopant": "Ta", "codopant": "Sc", "share": 50, "cations": 12}, "added_cations_1e14_per_cm2": {"Sc": 5.44, "Ta": 5.44}, "method": "Learned potentials made this structure. NEP89 quenched the two films, and PET-MAD relaxed them, and then, with every mass set to 25 u, melted the middle of the stack at 5000 K, held it at 3200 K for 4.5 ps, cooled it to 1400 K in 9 ps and then to 100 K, and relaxed it. r²SCAN at 500 eV (PAW, Γ point, dipole correction) then relaxed it for up to 12 steps, towards 0.12 eV/Å. Atoms tagged 0 stayed where the potentials put them, and those tagged 2 moved as one body. The undoped stacks' and crystalline oxides' values were calculated beforehand in the DFT code, with the same PAW files. A threshold shift is the vacuum step of a blank, which is the same stack with a layer of HfO₂, less this stack's. The blank's layer has as many cations as this one. What HSE06 adds to the blank is taken from a blank with eight. No cell was tested for whether bonds still join the silica to the hafnia.", "check_against_measurements": "At this dose the method failed its check. With La, Al and Y, mean shifts from the blank were 0.37 V off, where predicting no shift gives 0.29, though the three came out in the measured order. From the stack with no layer, which wasn't the check's zero, they were 0.20 V off. The measured values were interpolated or scaled from other doses, and the other elements and quantities are unchecked at this one. Measured with Sc alone, in other stacks: −0.05 V for a whole film of its oxide, with fixed charge taken out (Adachi et al., ECS Transactions 11(4), 157, 2007). Measured with Ta alone, in other stacks: about +0.1 V from a cap of unknown dose (Sato et al., VLSI Symposium 2008).", "limits": "There is no silicon channel, gate metal or fixed charge, and the layer was put at the interface by hand. The potentials have no explicit long-range electrostatics. PET-MAD's energies favour large dipoles more than r²SCAN's do, so it probably exaggerates differences between layers. The slab's free faces can set its gap. The melt's height is fixed by an assumed volume for each oxide, which the added thickness mostly repeats.", "note": "This is one small glass. Its step scatters from glass to glass by 0.6 to 1.2 V, depending on the layer, so only the mean of many is a prediction. A state's shares are as the DFT code divides it among the atoms, and another division would give other shares.", "zero_of_the_shifts": "The blank only adds HfO₂ to HfO₂, which should shift nothing, yet its vacuum step lies 0.41 ± 0.05 V from that of the stack with no layer, for an unknown cause. So the zero of these shifts is unsure by about that much, and those from the blank were mostly more negative than the measured ones. This layer's mean shift is negative from the blank and positive from the stack with no layer, so the calculation doesn't show which way it moves a threshold.", "threshold_shift_of_all_cells_V": {"mean": -0.111, "standard_error": 0.075, "cells": 128, "mean_from_the_stack_with_no_layer": 0.299}, "r2SCAN": {"vacuum_step_hafnia_less_silica_eV": -0.812, "slab_gap_eV": 3.889, "highest_filled_state_shares": {"O": 0.95, "Si": 0.0, "Hf": 0.05, "Ta": 0.0, "Sc": 0.0}, "lowest_empty_state_shares": {"O": 0.36, "Si": 0.0, "Hf": 0.15, "Ta": 0.45, "Sc": 0.04}, "threshold_shift_V": -0.964, "largest_force_left_eV_per_angstrom": 0.127, "dopants": {"Sc": {"effective_coordination_number": 4.66, "oxygen_bond_angstrom": 2.071, "share_of_its_oxygens_on_Si": 0.19, "share_of_its_oxygens_on_Hf": 0.67}, "Ta": {"effective_coordination_number": 4.81, "oxygen_bond_angstrom": 1.926, "share_of_its_oxygens_on_Si": 0.04, "share_of_its_oxygens_on_Hf": 0.75}}, "Si_O_Si_bridges": 45, "oxygens_on_one_Si": 6, "O_O_bonds": 0}, "structure_from_the_learned_potentials": {"cell_angstrom": [10.5, 10.5, 31.0], "elements": "O Si O Si O O O O O O Si O Si O O O O Si O Si O O O Si O O Si O O O O Si Si Si O O Si O Si O O O O O O O Si Si Si O Si O Si Si O Si O O O O Si O Si Si O O O O O O Si O O Hf O O O O O O O Hf O O Hf O O Hf Hf Hf Hf O O O O O Hf O O O O O Hf O Hf Hf Hf O Hf O Hf Hf O O O Hf O Hf Hf O O O O Hf O O O O O O Hf O O Hf O O Hf O O Hf Hf O O O O O O O Ta O Sc O O O Ta Ta Sc O O Sc Ta O Sc Ta O O O O O O O Sc O O Sc O O Ta O O", "tags": "100011000101101101011011100110011111000111001110001001111000010000000100112112122211122211122211212112212121122112112112212212222112221121122211111111111111111111111111111111111111", "positions_angstrom": [[1.143, 3.062, 10.528], [8.499, 0.38, 6.641], [6.005, 5.307, 8.233], [9.253, 5.872, 7.176], [6.996, 2.077, 12.231], [6.957, 3.714, 10.123], [2.183, 1.842, 8.422], [8.112, 10.235, 8.084], [0.698, 2.908, 6.501], [6.249, 8.981, 9.498], [9.8, 2.844, 7.348], [9.89, 6.108, 10.958], [0.98, 1.789, 9.524], [5.594, 0.103, 7.614], [2.986, 3.805, 12.282], [3.223, 4.987, 16.151], [1.512, 9.627, 8.09], [6.572, 8.516, 10.996], [10.091, 1.973, 8.685], [9.199, 7.284, 10.048], [4.363, 4.081, 9.965], [7.318, 10.379, 5.629], [6.656, 0.975, 9.966], [4.124, 4.628, 11.474], [6.874, 9.809, 11.988], [7.854, 5.862, 6.344], [1.434, 7.113, 6.327], [0.106, 9.65, 12.663], [2.951, 8.287, 10.022], [1.994, 0.681, 6.061], [9.397, 4.352, 7.714], [10.258, 10.358, 14.091], [10.267, 10.051, 11.124], [1.446, 3.317, 12.087], [8.968, 0.532, 11.085], [5.243, 7.932, 11.69], [5.011, 2.874, 6.426], [5.503, 6.865, 6.126], [4.252, 7.87, 6.134], [7.759, 7.441, 10.834], [3.051, 8.537, 12.657], [0.93, 0.436, 10.413], [9.069, 6.907, 8.439], [4.816, 9.271, 5.418], [9.998, 8.685, 10.263], [3.524, 6.116, 11.397], [6.923, 3.631, 11.745], [2.5, 8.381, 8.482], [2.096, 2.129, 6.817], [8.59, 2.023, 6.618], [3.581, 7.737, 11.417], [5.71, 4.23, 5.845], [5.738, 3.947, 9.109], [9.529, 5.355, 12.352], [8.279, 4.328, 12.221], [7.411, 0.758, 11.399], [0.078, 2.898, 20.76], [1.685, 7.072, 7.946], [0.053, 6.23, 6.208], [9.991, 10.393, 6.335], [1.025, 9.971, 6.56], [1.369, 2.981, 15.476], [6.66, 10.376, 8.796], [6.28, 5.552, 6.632], [3.852, 8.416, 7.6], [5.303, 1.534, 5.544], [3.381, 3.003, 6.392], [5.571, 2.79, 7.97], [1.128, 8.597, 5.732], [0.299, 4.346, 12.731], [5.718, 0.02, 5.991], [2.946, 6.941, 5.641], [4.642, 0.014, 21.881], [6.374, 6.693, 21.396], [6.401, 9.197, 23.762], [3.605, 0.681, 19.599], [9.643, 8.003, 19.08], [6.398, 3.951, 23.764], [1.158, 5.353, 21.837], [8.151, 3.624, 25.575], [8.151, 8.876, 25.576], [4.649, 5.065, 24.057], [5.335, 6.955, 17.395], [1.253, 0.287, 21.737], [1.238, 4.337, 20.077], [9.899, 9.199, 23.759], [1.157, 1.182, 25.522], [8.149, 10.314, 24.049], [9.694, 6.186, 18.002], [2.869, 6.896, 21.378], [8.204, 5.663, 15.332], [9.903, 1.224, 23.568], [4.651, 1.182, 25.522], [2.897, 3.952, 23.764], [1.084, 0.318, 14.992], [6.465, 0.125, 19.974], [4.651, 10.312, 24.05], [3.904, 7.506, 14.934], [1.148, 3.622, 25.582], [9.786, 10.45, 20.01], [9.661, 1.849, 16.407], [6.4, 6.475, 23.573], [2.899, 7.728, 25.154], [8.136, 7.826, 21.438], [2.899, 2.476, 25.149], [4.707, 9.378, 20.024], [9.9, 2.478, 25.15], [4.681, 5.332, 21.952], [8.067, 9.328, 20.084], [1.145, 8.876, 25.576], [1.15, 5.063, 24.057], [1.121, 1.334, 16.955], [6.3, 5.258, 19.987], [2.902, 1.229, 23.562], [2.713, 3.142, 20.669], [9.823, 1.283, 21.484], [4.646, 3.622, 25.578], [3.056, 1.344, 21.435], [7.988, 3.978, 20.286], [9.903, 3.948, 23.763], [8.143, 1.186, 25.52], [3.138, 5.505, 19.982], [1.156, 6.435, 25.526], [1.148, 10.315, 24.049], [8.322, 3.66, 15.102], [2.904, 6.478, 23.57], [2.898, 9.203, 23.767], [9.899, 6.474, 23.572], [8.152, 6.434, 25.528], [8.078, 5.288, 21.942], [6.412, 1.434, 21.479], [6.398, 1.225, 23.564], [4.651, 8.872, 25.576], [6.401, 7.726, 25.154], [1.273, 3.046, 18.081], [6.274, 2.85, 19.984], [9.9, 7.731, 25.152], [6.233, 5.674, 14.979], [4.706, 7.87, 21.512], [6.398, 2.477, 25.147], [8.152, 5.064, 24.055], [4.65, 6.432, 25.532], [3.1, 1.326, 16.557], [4.717, 2.604, 21.78], [0.358, 7.536, 16.874], [4.196, 0.387, 13.881], [9.524, 9.363, 15.159], [8.095, 0.004, 21.93], [8.118, 2.859, 17.042], [2.863, 8.494, 19.887], [4.627, 1.542, 17.895], [6.138, 8.877, 15.45], [1.152, 5.537, 18.324], [7.988, 9.6, 17.816], [1.5, 4.45, 16.755], [4.609, 4.005, 20.314], [2.736, 1.412, 14.428], [9.294, 1.103, 13.793], [8.301, 7.292, 16.706], [4.665, 9.066, 13.786], [9.722, 8.942, 16.985], [6.386, 8.111, 19.532], [9.798, 6.615, 21.534], [6.355, 8.647, 17.235], [8.121, 4.833, 17.379], [4.243, 3.412, 18.561], [6.458, 2.076, 17.022], [8.137, 2.535, 21.678], [0.576, 10.09, 17.779], [9.169, 6.216, 13.662], [5.055, 9.806, 17.882], [0.943, 9.193, 19.954], [5.554, 4.382, 12.246], [9.623, 5.313, 19.844], [10.027, 2.744, 14.43], [1.306, 2.056, 13.042], [8.673, 2.726, 18.8], [4.667, 6.194, 15.859], [10.37, 5.118, 16.115], [0.932, 7.828, 21.358]]}, "structure_after_r2SCAN": {"cell_angstrom": [10.5, 10.5, 31.0], "elements": "O Si O Si O O O O O O Si O Si O O O O Si O Si O O O Si O O Si O O O O Si Si Si O O Si O Si O O O O O O O Si Si Si O Si O Si Si O Si O O O O Si O Si Si O O O O O O Si O O Hf O O O O O O O Hf O O Hf O O Hf Hf Hf Hf O O O O O Hf O O O O O Hf O Hf Hf Hf O Hf O Hf Hf O O O Hf O Hf Hf O O O O Hf O O O O O O Hf O O Hf O O Hf O O Hf Hf O O O O O O O Ta O Sc O O O Ta Ta Sc O O Sc Ta O Sc Ta O O O O O O O Sc O O Sc O O Ta O O", "tags": "100011000101101101011011100110011111000111001110001001111000010000000100112112122211122211122211212112212121122112112112212212222112221121122211111111111111111111111111111111111111", "positions_angstrom": [[1.173, 3.056, 10.508], [8.499, 0.38, 6.641], [6.005, 5.307, 8.233], [9.253, 5.872, 7.176], [7.025, 1.98, 12.242], [6.941, 3.628, 10.115], [2.183, 1.842, 8.422], [8.112, 10.235, 8.084], [0.698, 2.908, 6.501], [6.32, 8.936, 9.418], [9.8, 2.844, 7.348], [9.933, 5.996, 10.887], [0.976, 1.787, 9.519], [5.594, 0.103, 7.614], [3.05, 3.681, 12.273], [3.27, 5.072, 15.966], [1.512, 9.627, 8.09], [6.593, 8.379, 10.886], [10.091, 1.973, 8.685], [9.32, 7.246, 10.034], [4.38, 4.191, 9.976], [7.318, 10.379, 5.629], [6.612, 0.92, 10.004], [4.141, 4.626, 11.526], [6.63, 9.677, 11.98], [7.854, 5.862, 6.344], [1.434, 7.113, 6.327], [0.231, 9.579, 12.638], [2.95, 8.152, 10.004], [1.994, 0.681, 6.061], [9.397, 4.352, 7.714], [10.365, 10.304, 14.058], [10.304, 9.947, 11.117], [1.49, 3.265, 12.07], [8.852, 0.193, 11.116], [5.382, 7.44, 11.266], [5.011, 2.874, 6.426], [5.503, 6.865, 6.126], [4.252, 7.87, 6.134], [7.942, 7.531, 10.855], [3.549, 8.764, 12.448], [0.866, 0.449, 10.415], [9.069, 6.907, 8.439], [4.816, 9.271, 5.418], [10.221, 8.582, 10.223], [3.414, 6.073, 11.64], [6.946, 3.541, 11.74], [2.5, 8.381, 8.482], [2.096, 2.129, 6.817], [8.59, 2.023, 6.618], [3.738, 7.658, 11.352], [5.71, 4.23, 5.845], [5.738, 3.947, 9.109], [9.57, 5.272, 12.298], [8.33, 4.228, 12.159], [7.334, 0.616, 11.436], [0.216, 2.828, 20.677], [1.685, 7.072, 7.946], [0.053, 6.23, 6.208], [9.991, 10.393, 6.335], [1.025, 9.971, 6.56], [1.468, 2.967, 15.415], [6.66, 10.376, 8.796], [6.28, 5.552, 6.632], [3.852, 8.416, 7.6], [5.303, 1.534, 5.544], [3.381, 3.003, 6.392], [5.571, 2.79, 7.97], [1.128, 8.597, 5.732], [0.356, 4.302, 12.703], [5.718, 0.02, 5.991], [2.946, 6.941, 5.641], [4.719, -0.028, 21.794], [6.465, 6.645, 21.314], [6.488, 9.147, 23.68], [3.677, 0.65, 19.517], [9.738, 7.972, 19.003], [6.485, 3.9, 23.682], [1.253, 5.305, 21.753], [8.238, 3.574, 25.492], [8.238, 8.826, 25.493], [4.736, 5.015, 23.975], [5.409, 6.981, 17.221], [1.347, 0.22, 21.648], [1.34, 4.295, 19.985], [9.986, 9.148, 23.677], [1.244, 1.132, 25.44], [8.236, 10.263, 23.967], [9.794, 6.166, 17.944], [2.958, 6.85, 21.305], [8.305, 5.63, 15.285], [9.99, 1.174, 23.486], [4.738, 1.132, 25.439], [2.984, 3.902, 23.682], [1.176, 0.317, 14.947], [6.548, 0.084, 19.902], [4.738, 10.262, 23.968], [4.174, 7.562, 14.685], [1.235, 3.572, 25.5], [9.869, 10.412, 19.939], [9.768, 1.807, 16.347], [6.487, 6.425, 23.49], [2.986, 7.678, 25.072], [8.226, 7.77, 21.341], [2.986, 2.425, 25.067], [4.79, 9.333, 19.952], [9.987, 2.428, 25.068], [4.773, 5.28, 21.864], [8.156, 9.293, 20.017], [1.232, 8.825, 25.494], [1.237, 5.013, 23.974], [1.231, 1.326, 16.92], [6.39, 5.225, 19.893], [2.989, 1.178, 23.48], [2.815, 3.11, 20.598], [9.916, 1.245, 21.407], [4.733, 3.572, 25.496], [3.142, 1.309, 21.356], [8.068, 3.944, 20.201], [9.99, 3.897, 23.681], [8.23, 1.135, 25.437], [3.23, 5.48, 19.906], [1.243, 6.385, 25.444], [1.236, 10.264, 23.967], [8.44, 3.625, 15.049], [2.991, 6.428, 23.488], [2.985, 9.153, 23.685], [9.986, 6.424, 23.49], [8.239, 6.384, 25.445], [8.163, 5.236, 21.855], [6.506, 1.392, 21.403], [6.485, 1.175, 23.481], [4.738, 8.822, 25.493], [6.488, 7.676, 25.072], [1.399, 3.052, 17.996], [6.358, 2.808, 19.911], [9.987, 7.68, 25.069], [6.352, 5.598, 14.892], [4.804, 7.824, 21.43], [6.485, 2.427, 25.065], [8.239, 5.014, 23.972], [4.737, 6.382, 25.449], [3.189, 1.315, 16.496], [4.805, 2.557, 21.701], [0.475, 7.516, 16.824], [4.4, 0.564, 13.921], [9.64, 9.308, 15.117], [8.178, -0.039, 21.847], [8.217, 2.823, 16.976], [2.954, 8.454, 19.825], [4.723, 1.517, 17.831], [6.355, 8.983, 15.4], [1.25, 5.517, 18.246], [8.104, 9.581, 17.777], [1.603, 4.474, 16.657], [4.698, 3.958, 20.234], [2.824, 1.455, 14.395], [9.37, 1.02, 13.731], [8.404, 7.264, 16.657], [4.974, 9.289, 13.758], [9.849, 8.922, 16.953], [6.471, 8.075, 19.432], [9.894, 6.562, 21.462], [6.474, 8.648, 17.18], [8.226, 4.794, 17.322], [4.326, 3.386, 18.473], [6.563, 2.043, 16.958], [8.238, 2.49, 21.575], [0.697, 10.077, 17.736], [9.203, 6.17, 13.572], [5.153, 9.79, 17.807], [1.057, 9.186, 19.923], [5.59, 4.31, 12.252], [9.726, 5.261, 19.771], [10.12, 2.653, 14.391], [1.326, 1.992, 13.0], [8.775, 2.688, 18.732], [4.775, 6.22, 15.673], [10.456, 5.118, 16.043], [1.016, 7.785, 21.284]]}, "run_times": ["melt and quench of 2 cells with the learned potential PET-MAD, 64 runs (180 atoms): 2,666 to 7,675 s each on 4 vCPUs (AMD EPYC, Intel Xeon).", "r²SCAN relaxation, 128 runs (180 atoms): 144 to 955 s each on 16 vCPUs (AMD EPYC, Intel Xeon).", "HSE06 single point, 4 runs (180 atoms): 532 to 933 s each on 16 vCPUs (AMD EPYC)."]}